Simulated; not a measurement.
{"formula": "NiTeO4", "space_group": "P2/m", "property": "one free layer's structure and bands, and the energy to peel it off the crystal", "method": {"name": "r²SCAN+U+rVV10 (U = 2.4 eV on Ni), with HSE06 for the gap that is marked so", "program": "dft", "known_error": "Layers with moments or a Hubbard U are all but untested against measurement, and in our tests of r²SCAN+rVV10 on others its exfoliation energies lay within the wide scatter of measurements for three crystals and 35% under the one measurement for a fourth, the gaps of 11 monolayers were on average a fifth narrower than tunnelling spectra give on a substrate (which itself narrows them), and the ionisation energies of three dichalcogenides were within 0.15 eV of the usual values on a substrate, so that with the narrow gaps their affinities came out 0.4 to 0.6 eV too large, while wide-gap BN's ionisation energy was 1.5 eV too small. Those tests were all without HSE06."}, "notes": ["The gap is called direct or indirect in the zone of the layer's magnetic cell.", "The layer's gap and levels depend on the Hubbard U, and on the program: in our tests on three such layers, two programs' gaps differed by 0.03 to 0.5 eV.", "The layer's other figures leave out spin–orbit coupling.", "The free layer keeps the order of spins that it has within the crystal, and no other was tried.", "The shortest contact between the crystal's layers is O–O.", "The layer was relaxed with about 14 Å of vacuum between its images, keeping its symmetry, and wasn't tested for distortions or unstable vibrations. Its cell is converged to about 0.3% by its stress, with any steps made between relaxations in fixed cells.", "The space group and the ground state are the bulk crystal's, as are the sizes of the errors in the later notes, though their warnings about the method hold for the layer too.", "The remaining notes are on the crystal's structure and ground state.", "In our tests on oxides of divalent Mn or Ni, the gap in r²SCAN with a U was mostly too narrow, by up to 1.8 eV.", "r²SCAN+U+rVV10 can choose the wrong magnetic order, or give one to a crystal that really has none."], "caution": "Some of these results are doubtful; see the notes after them.", "values": {"exfoliation_energy_meV_per_Å2": 22.0, "exfoliation_energy_meV_per_atom": 59, "layer_band_gap_eV": 2.07, "layer_gap_is_direct": true, "layer_valence_top_at": "Γ", "layer_conduction_bottom_at": "Γ", "layer_band_gap_hse06_eV": 3.13, "layer_band_gap_with_spin_orbit_eV": 2.07, "layer_ionisation_energy_eV": 7.74, "layer_electron_affinity_eV": 5.68, "layer_magnetic_order": "antiferromagnetic", "layer_thickness_between_outermost_nuclei_Å": 2.13, "layer_strain_when_freed_percent": {"least": -0.4, "greatest": -0.3}, "layer_spacing_in_the_crystal_Å": 4.4, "shortest_contact_between_layers_Å": 2.99}, "structure": {"free_layer": {"layer_group_in_its_standard_setting": "p2/m11", "cell": {"a": 3.05, "b": 10.553, "gamma": 90.0}, "columns": ["element", "x", "y", "height_Å", "moment_within_its_sphere_μB"], "atoms": [["Ni", 0.0, 0.0, 0.0, -1.69], ["Ni", 0.0, 0.5, 0.0, 1.69], ["Te", 0.5, 0.25, 0.0, 0.0], ["Te", 0.5, 0.75, 0.0, 0.0], ["O", 0.0, 0.3221, -1.063, 0.04], ["O", 0.0, 0.8221, -1.063, -0.04], ["O", 0.5, 0.0954, -0.917, -0.08], ["O", 0.5, 0.5954, -0.917, 0.08], ["O", 0.5, 0.4046, 0.917, 0.08], ["O", 0.5, 0.9046, 0.917, -0.08], ["O", 0.0, 0.1779, 1.063, -0.04], ["O", 0.0, 0.6779, 1.063, 0.04]], "relaxed_in": "r²SCAN+U+rVV10 (U = 2.4 eV on Ni)"}, "bulk_crystal": {"cell": {"a": 4.706, "b": 3.061, "c": 5.292, "beta": 110.82}, "sites": [["Ni", "1a", 0, 0, 0], ["Te", "1f", 0, 0.5, 0.5], ["O", "2m", 0.2397, 0, 0.7201], ["O", "2n", 0.2062, 0.5, 0.2553]], "relaxed_in": "r²SCAN+U+rVV10 (U = 2.4 eV on Ni)", "starting_structure": "a calculated one from the Alexandria database"}}, "ground_state": {"method": "r²SCAN+U+rVV10", "program": "dft", "energy_above_hull_meV_per_atom": 159, "magnetic_order": "antiferromagnetic"}, "notes_on_the_results": {"notes": ["Where the edges lie is less sure than the gap, since other valleys may come close.", "In HSE06, by the DFT code, at the same positions and without spin–orbit coupling, the layer's gap is 3.13 eV. The crystal's gap in HSE06 is 2.60 eV.", "In the DFT code's r²SCAN+U+rVV10, the layer's gap is 2.07 eV with spin–orbit coupling and 2.07 eV without. The run with the coupling was started with the spins along the layer's normal.", "The cell given is the layer's magnetic one, with 2 times the area of its chemical cell.", "The remaining notes are on the crystal's structure and ground state.", "The crystal lies 159 meV per atom above another structure of this formula, one from the Materials Project in space group P2_1/c."]}, "run_times": {"this_property": ["r²SCAN+U+rVV10 single point, 9 runs (12 atoms, 168 k-points, spin-polarised): 5 to 12 s each on 16 vCPUs (Intel Xeon), summing to 73 s.", "r²SCAN+U+rVV10 single point, 2 runs (12 atoms, 24 k-points, spin-polarised, cell with vacuum): 23 s each on 4 vCPUs (Intel Xeon).", "r²SCAN+U+rVV10 relaxation in a fixed cell, 4 runs (12 atoms, 24 k-points, spin-polarised, cell with vacuum): from 11 s to 16 s (both of those: 5 steps) on 16 vCPUs (Intel Xeon), summing to 54 s.", "r²SCAN+U+rVV10 single point with band energies, 5 runs (12 atoms, spin-polarised, cell with vacuum): from 9 s (24 k-points, bands at 10 k-points) to 22 s (24 k-points, bands at 59 k-points) on 16 vCPUs (Intel Xeon), summing to 75 s.", "HSE06 single point with band energies (12 atoms, 24 k-points, bands at 1 k-point, spin-polarised, cell with vacuum): 22 s on 32 vCPUs (Intel Xeon).", "HSE06 single point with band energies (12 atoms, 70 k-points, bands at 1 k-point, spin-polarised): 19 s on 16 vCPUs (Intel Xeon).", "r²SCAN+U+rVV10+SOC single point with band energies (12 atoms, 12 k-points, bands at 11 k-points, cell with vacuum): 28 s on 16 vCPUs (Intel Xeon).", "Together these used 81 vCPU-minutes."]}}